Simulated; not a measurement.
{"formula": "AmHg2Cd", "space_group": "Fm-3m", "property": "magnetic ground state among collinear orders", "method": {"name": "r²SCAN", "program": "dft", "known_error": "On compounds of Ce, Yb and the actinides in our tests, it told rightly whether a magnet has a net moment or is an antiferromagnet in 29 of 41, and gave moments to 30 of 43 that have no magnetic order."}, "notes": ["The moments are spins alone, and a site's is that within a sphere whose radius is about 0.4 of its atom's shortest bond.", "The values with spin–orbit coupling rest on a further run, with no atom moved and the spins started along c. All the others leave it out.", "Nearly all the compounds of Am from which the hull is built are copies of like elements' compounds, so a missing competing phase is likelier than usual.", "A partly filled 5f shell has several states in r²SCAN, and a calculation can end in one that is up to 0.1 eV per atom above the lowest, with another gap and another ranking of the magnetic orders. In our tests, r²SCAN's volumes for metals with moments on americium ran from 4 to 15% too large. In our tests against measurement, r²SCAN bound trivalent americium too weakly, by about 0.8 eV for each Am atom, and tetravalent by 0.4. So it can make americium divalent where it really isn't.", "The moments on americium are the spins alone, without the orbital moment. In trivalent americium, the usual kind, the orbital moment cancels the spin, so americium may really have no moment.", "DFT can miss strong correlation in the 5f bands of americium, so the real states at the Fermi level may be quite different.", "r²SCAN can give a metal moments that are too large, or that the real one lacks, and can choose the wrong order."], "caution": "Some of these results are doubtful; see the notes after them.", "values": {"magnetic_order": "antiferromagnetic", "kind_of_order_is_decided_in_this_method": true, "net_moment_μB_per_formula_unit": 0.0, "site_moments_μB": {"Am": [6.55, -6.55]}, "with_spin_orbit": {"sizes_of_spin_moments_μB": {"Am": 6.3}}, "without_it_on_the_same_k_points": {"sizes_of_spin_moments_μB": {"Am": 6.54}}, "list_of_orders": [{"order": "the ground state's order (spins opposed in 2/3 of the Am–Am pairs at 5.18 Å and 1/3 at 7.33 Å)", "energy_meV_per_magnetic_atom": -37}, {"order": "spins opposed in half of the Am–Am pairs at 5.18 Å and all at 7.33 Å", "energy_meV_per_magnetic_atom": -30}, {"order": "spins opposed in 2/3 of the Am–Am pairs at 5.18 Å and none at 7.33 Å", "energy_meV_per_magnetic_atom": -19.1}, {"order": "parallel spins", "energy_meV_per_magnetic_atom": 0}]}, "structure": {"cell": {"a": 7.304}, "sites": [["Am", "4a", 0, 0, 0], ["Hg", "8c", 0.25, 0.25, 0.25], ["Cd", "4b", 0.5, 0.5, 0.5]], "relaxed_in": "r²SCAN", "starting_structure": "a guess, made by putting other elements into another crystal's structure, with its cell estimated from like compounds, by learned potentials and a fit to DFT's volumes"}, "ground_state": {"method": "r²SCAN", "program": "dft", "energy_above_hull_meV_per_atom": 0}, "notes_on_the_results": {"notes": ["By their coarse meshes of k-points, the list's energies can be several meV off.", "One compound that might be among its lowest competing phases, Am₁₃Cd₅₈ (structure by analogy, space group P6_3/mmc, with 142 atoms in its primitive cell), went uncalculated, so the energy above the hull may be too low.", "Spins are opposed in 2/3 of the Am–Am pairs at 5.16 Å and in 1/3 at 7.30 Å.", "This is the lowest state found from four collinear starts. The list's distances and energies, per Am, are from rougher runs with fewer k-points, on the structure relaxed from parallel spins. With the two compared states relaxed and with the full k-points, this state lies 41 meV per Am below parallel spins.", "In its magnetic order, a distortion strains the crystal by up to 1.8%, which is averaged out in the structure that is given.", "Spin–orbit coupling takes the ground state's density of states at the Fermi level from 0.50 to 0.62 per eV per atom."]}}